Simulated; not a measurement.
{"step": "CH3OH* → CH3O* + H*", "covered_by": "(CH3)3CN*, 5 in the cell, or 2.9 a nm²", "face": "Mo(110)", "about": "Part of a network of reactions for the thermal atomic layer deposition of Mo on itself. The slab was cut from the crystal at rev-vdW-DF2's lattice (a = 3.149 Å), and is 6.7 Å thick, with its lowest 50% of atoms held. In rev-vdW-DF2's tests of this slab with Cl, CO and an adatom, a finer k-mesh than the energies' moved an energy of adsorption by up to 0.03 eV (1.5%), a wider cell (where the site was the same) by 0.02 eV (0.8%), and more held layers by 0.02 eV (0.9%), where the percentages are of those energies' mean size. ", "method": "Plane-wave PAW DFT in our DFT code. rev-vdW-DF2 made the structures and vibrations, from starts that learned potentials proposed, and r²SCAN+rVV10, optB88-vdW and RPBE are single points on those structures. optB88-vdW is close kin to rev-vdW-DF2, so their agreement shows little. RPBE has no dispersion, so it binds large fragments too weakly, to the slab and to each other. A star marks what is adsorbed. Energies are electronic, with no zero-point energy unless they say so. PET-MAD ran with D3 dispersion. The slab is Mo100, with its lowest 50 atoms held, in a cell of 1.75 nm² by 25 Å, with a dipole correction. Its k-mesh is 2×2 shifted for structures and 3×3 for energies, which are extrapolated from a Gaussian smearing of 0.2 eV. Each energy had a search for lower electronic states. rev-vdW-DF2's also tested for a magnet, and the other methods have spin only where it found one. In a bond or a structure the slab's atoms are marked (s) and the layer's (l), and z is from the slab's highest atom under the layer alone. Atoms count as bonded within 1.22 times the sum of their covalent radii plus 0.1 Å, and hollows of different stacking aren't told apart. Wavenumbers are with the slab held still, so by the reduced mass the stretch of a bond to one of its atoms is too low, by up to about half where that atom is much the lighter. The layer is held still too, so the stretch of a heavy atom's bond to one of its light atoms can be several times too low. The layer's copies are spectators, and whatever the equation names is added to them. Every structure has that same count, which stay whole on the slab but are arranged anew, and its energy is taken against the layer alone, as its own search arranged it, which needn't be the lowest way. What is added can squeeze the spectators into the rest of a small cell, which can cost more than on a wide face at this coverage. Only a metal atom that is added, bare or in a complex, may bond to spectators, and not if one of its ligands is their like. Any other bond to one counts as another species, and so as another step. Whether such a layer would form, or last at a process's temperature, isn't tested here. Each reactant and product is at its lowest found, in a cell of its own with the whole layer.", "the_layer_alone_in_rev-vdW-DF2": {"copies_by_their_bonds": {"N to 3 Mo": 5}}, "search": "The learned potential PET-MAD began 18 scans and 40 guesses with the bonds half made, tried tops in 64 further arrangements of the spectators, and refined the lowest. DFT tried 3 of its lowest paths, and a lower one may exist. Moves between sites, of the spectators too, are taken to be faster than the step.", "known_errors": ["Against 15 barriers of small molecules on Ru, Rh, Ir and NiAl, derived from measurements (three are those of functionals that match molecular beams, one of them RPBE), the mean absolute error was 0.41 eV (46% of the mean size) in rev-vdW-DF2, 0.50 (55%) in r²SCAN+rVV10, 0.35 (39%) in optB88-vdW and 0.16 (18%) in RPBE. On average rev-vdW-DF2 put the 7 from the gas 0.56 eV (77%) too low, the 5 splittings on the surface 0.29 eV (31%) too low and the 3 recombinations 0.28 eV (22%) too high. In rev-vdW-DF2, 29 differences between them of over 0.2 eV (0.87 on average) were 58% off, and 86% had the right sign. So rev-vdW-DF2 missed our pass mark (0.2 eV and 25%, with differences under 50% off and 85% right in sign). RPBE met it. Trends between faces are barely tested. No measured case had a halogen, a precursor or a large ligand, or was on Mo or a silicide.", "That check is of clean faces. Among spectators only two values were checked, water's binding among O on Ru and CO's barrier to burning among O on Rh (with 0.44 of a layer, against the measured 0.5), and the mean absolute error was 0.18 eV (20% of the mean size) in rev-vdW-DF2, 0.33 (37%) in r²SCAN+rVV10, 0.18 (21%) in optB88-vdW and 0.27 (30%) in RPBE. These are too few for a pass.", "A lower arrangement may exist. A fragment that is no step's reactant has seldom had such a start.", "Of 161 random states and tops on covered faces, a search twice as long from another seed found one lower by over 0.1 eV for 29 (18%), by 1.12 eV at most, and only a higher one for 25. It found one for 1 of the 2 that had none.", "In 14 random cases with no spin in the narrower cells, VASP's r²SCAN+rVV10 gave the saddles' heights over their two ends within 0.008 eV of this program's on average (1.0% of their mean size), and 0.04 eV at worst."], "outcome": "The top is a saddle that was converged on DFT's forces, with a negative curvature along its mode. DFT relaxations from its two sides gave the structures before and after it. Those could stop at 0.05 eV/Å, so either may be a shelf and no true minimum.", "top_above_the_reactants_eV": {"covered": {"rev-vdW-DF2": 0.22, "r²SCAN+rVV10": 0.24, "optB88-vdW": 0.24, "RPBE": 0.29, "range": "0.07 eV, 28% of their mean size (0.02 eV without RPBE)"}, "clean": {"rev-vdW-DF2": 0.25, "r²SCAN+rVV10": 0.25, "optB88-vdW": 0.28, "RPBE": 0.41}}, "top_above_the_free_molecule_eV": {"covered": {"rev-vdW-DF2": -0.26, "r²SCAN+rVV10": -0.33, "optB88-vdW": -0.31, "RPBE": 0.76, "range": "1.09 eV, 263% of their mean size (0.07 eV without RPBE)", "signs": "differ, but only by RPBE's"}, "clean": {"rev-vdW-DF2": -0.6, "r²SCAN+rVV10": -0.72, "optB88-vdW": -0.59, "RPBE": 0.13}}, "top_above_the_products_eV": {"covered": {"rev-vdW-DF2": 1.89, "r²SCAN+rVV10": 2.1, "optB88-vdW": 1.89, "RPBE": 1.6, "range": "0.50 eV, 27% of their mean size (0.21 eV without RPBE)"}, "clean": {"rev-vdW-DF2": 1.82, "r²SCAN+rVV10": 1.94, "optB88-vdW": 1.86, "RPBE": 1.7}}, "reaction_energy_eV": {"covered": {"rev-vdW-DF2": -1.67, "r²SCAN+rVV10": -1.86, "optB88-vdW": -1.64, "RPBE": -1.31, "range": "0.55 eV, 34% of their mean size (0.22 eV without RPBE)", "signs": "agree"}, "clean": {"rev-vdW-DF2": -1.57, "r²SCAN+rVV10": -1.69, "optB88-vdW": -1.58, "RPBE": -1.29}}, "rise_of_the_top_from_the_clean_face_eV": {"rev-vdW-DF2": 0.34, "r²SCAN+rVV10": 0.38, "optB88-vdW": 0.28, "RPBE": 0.63, "range": "0.35 eV, 86% of their mean size (0.10 eV without RPBE)", "signs": "agree"}, "rates": {"about": "By transition-state theory, at kT/h over the highest in free energy of the top and the two sides, with no tunnelling, diffusion or count of equivalent paths. Where two fragments meet, a constant is per site, and is to be multiplied by both coverages. The adsorbate's atoms vibrate harmonically on a rigid slab, with imaginary modes and those under 50 cm⁻¹ raised to that, which understates the entropy of what is loosely bound. They leave out the layer's own vibrations and the entropy of its arrangements.", "°C": [200, 300, 400], "forward": {"rev-vdW-DF2_zero_point_change_to_the_top_eV": -0.16, "rev-vdW-DF2_prefactor_over_the_top_at_300_°C_per_s": "5.3e+12", "log10_rate_constant_per_s": {"rev-vdW-DF2": [12.0, 12.2, 12.3], "r²SCAN+rVV10": [11.8, 12.0, 12.2], "optB88-vdW": [11.8, 12.0, 12.1], "RPBE": [11.3, 11.6, 11.8], "range": [0.7, 0.6, 0.5], "range_without_RPBE": [0.2, 0.2, 0.2]}}, "backward": {"rev-vdW-DF2_zero_point_change_to_the_top_eV": -0.05, "rev-vdW-DF2_prefactor_over_the_top_at_300_°C_per_s": "2.5e+13", "log10_rate_constant_per_s": {"rev-vdW-DF2": [-6.2, -2.8, -0.3], "r²SCAN+rVV10": [-8.5, -4.6, -1.8], "optB88-vdW": [-6.2, -2.7, -0.3], "RPBE": [-3.2, -0.2, 1.9], "range": [5.3, 4.4, 3.7], "range_without_RPBE": [2.3, 1.9, 1.5]}}, "from_the_gas": {"about": "Of an ideal gas that is trapped at every collision, and then either leaves or takes this step, on 15 sites a nm². It assumes a free way to where the path begins, which may be a ready hole in the layer, so the real chance may be orders of magnitude lower.", "collisions_per_site_and_s_at_10_Pa": [14000.0, 13000.0, 12000.0], "log10_chance_per_collision_if_the_way_in_is_free": {"rev-vdW-DF2": [-0.3, -0.7, -1.0], "r²SCAN+rVV10": [-0.1, -0.3, -0.5], "optB88-vdW": [-0.1, -0.4, -0.6], "RPBE": [-10.9, -9.5, -8.6], "range": [10.8, 9.2, 8.1], "range_without_RPBE": [0.2, 0.4, 0.5]}}}, "in_rev-vdW-DF2": {"apart": {"CH3OH*": "O to 1 Mo", "CH3O*": "O to 3 Mo", "H*": "H to 3 Mo"}, "along_the_path": {"before": {"eV_against_the_top_on_the_structures_mesh": -0.03, "parting_O5–H6_Å": 1.03, "bonded": "O to 1 Mo"}, "top": {"eV_against_the_top_on_the_structures_mesh": 0.0, "parting_O5–H6_Å": 1.14, "bonded": "O to 2 Mo"}, "after": {"eV_against_the_top_on_the_structures_mesh": -1.66, "parting_O5–H6_Å": 2.6, "bonded": "O to 3 Mo; H to 3 Mo"}}, "at_the_top": {"bonds_to_the_slab_Å": {"O5–Mo(s)": [2.29, 2.45]}, "own_bonds_Å": {"C1–H2": 1.1, "C1–H3": 1.1, "C1–H4": 1.1, "C1–O5": 1.45, "O5–H6": 1.14}, "bader_charge_e": -0.33, "bader_charges_e": {"C1": 0.45, "H2": 0.02, "H3": 0.03, "H4": 0.03, "O5": -1.11, "H6": 0.26}, "work_function_eV": {"the_layer_alone": 3.5, "with_it": 3.35}, "wavenumbers_cm-1": "605i 83 143 146 164 248 360 754 931 1100 1111 1362 1420 1425 1442 2937 3012 3033", "to_the_nearest_spectators_Å": ["H4–H(l) 2.29", "H3–H(l) 2.46", "H2–H(l) 2.50"], "structure_Å": "C1 0.00 0.00 3.20; H2 0.42 -0.88 3.71; H3 -1.03 0.17 3.54; H4 0.62 0.88 3.42; O5 -0.01 -0.25 1.78; H6 0.63 -1.13 1.44; Mo(s) -1.33 0.29 -0.03; Mo(s) 1.48 0.24 -0.11; H(l) -0.70 2.72 3.04; H(l) -3.36 0.64 2.92; H(l) 2.77 -1.17 2.92"}}, "notes": ["Some of the clean face's values are from a cell of another width.", "In RPBE the reactant lies above the free molecule at this structure, so barriers and rates from that state mean little there."], "doubts": ["The barrier to getting through the layer from the gas has no estimate here, and may be what limits this step."], "run_times": ["a search for a fragment's layers with the learned potential PET-MAD (226 atoms): 4,236 s on 16 vCPUs (AMD EPYC).", "anneals by molecular dynamics, and relaxations with a learned potential, and not DFT (170 atoms): 142 s on one shared H100.", "relaxations with a learned potential, and not DFT (170 atoms): 2 s on one shared H100.", "rev-vdW-DF2 relaxation of a slab in our DFT code, 4 runs (170 atoms): 277 to 563 s each on 16 vCPUs (AMD EPYC).", "a run of our DFT code that needed more memory, 2 runs (170 to 176 atoms): 297 to 465 s each on 16 vCPUs (AMD EPYC, Intel Xeon).", "rev-vdW-DF2 single point on a slab in our DFT code, with a search for lower electronic states, 2 runs (170 to 176 atoms): 303 to 432 s each on 32 vCPUs (AMD EPYC, Intel Xeon).", "a search for a fragment's poses with the learned potential PET-MAD (106 atoms): 229 s on 16 vCPUs (AMD EPYC).", "a search for a step's saddles with the learned potential PET-MAD, 2 runs (106 to 176 atoms): 1,126 to 2,953 s each on 16 vCPUs (AMD EPYC, Intel Xeon).", "a search for a fragment's poses among spectators with the learned potential PET-MAD (176 atoms): 654 s on 16 vCPUs (AMD EPYC).", "rev-vdW-DF2 search for a saddle and its ends in our DFT code, with the learned potential PET-MAD choosing the steps (176 atoms): 7,388 s on 16 vCPUs (Intel Xeon).", "r²SCAN+rVV10 single point on a slab in our DFT code, with a search for lower electronic states, 2 runs (170 to 176 atoms): 297 to 345 s each on 16 vCPUs (AMD EPYC).", "optB88-vdW single point on a slab in our DFT code, with a search for lower electronic states, 2 runs (170 to 176 atoms): 108 s each on 16 vCPUs (AMD EPYC).", "RPBE single point on a slab in our DFT code, with a search for lower electronic states, 2 runs (170 to 176 atoms): 95 to 140 s each on 16 vCPUs (AMD EPYC).", "rev-vdW-DF2 single point on a slab in our DFT code, with a search for lower electronic states (170 atoms): 82 s on 16 vCPUs (AMD EPYC).", "rev-vdW-DF2 force constants of an adsorbate by finite differences in our DFT code (176 atoms): 4,611 s on 16 vCPUs (Intel Xeon)."]}